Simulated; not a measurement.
{"formula": "TiC2N6H12F6", "space_group": "C2/m", "property": "orbital make-up of the electronic states", "method": {"name": "r²SCAN+rVV10, with Löwdin's projections of the states", "program": "our DFT code", "known_error": "In our tests on 61 crystals, our DFT code and VASP agreed within 0.05 eV on a centre and 1 point on a share nine times in ten, but another choice of orbitals often changes a share by 10 to 60% of itself, and typically moves a centre by 0.1 eV, or by 0.3 for an early metal's d and 0.7 for a metal's p."}, "notes": ["Our DFT code projects the states on free atoms' orbitals, made orthogonal by Löwdin's method, and our own script averages over energy, so counts and shares are approximate.", "A shell's centre is the mean energy of the middle 80% of its filled states, over all its element's atoms, and its marks are the means around their 10% and 90% points. Its count includes its share of the bonds, so a formally empty shell has one too.", "Energies are from the valence-band top, and states are counted down to −12 eV. A shell may have gaps between its marks, so its centre is a mean and needn't be a level. Weight in a distant band can pull a mark far out, and the centre too.", "The shares of the highest filled and the lowest empty state are means over any states that are degenerate with them. Those within 0.3 eV can differ, since a flatter band nearby can outweigh that state.", "The rest of the states lies in shells that aren't named, such as most elements' outer s, or in no orbital, as between the atoms. Most metals' empty p shells aren't projected on, so their neighbours' counts and shares take in part of that weight.", "The remaining notes are on the crystal's structure and ground state.", "In a crystal of molecules, the gap in r²SCAN+rVV10 was typically 35 to 45% narrower than by G₀W₀ in our tests."], "caution": "Some of these results are doubtful; see the notes after them.", "structure": {"cell": {"a": 12.844, "b": 7.343, "c": 5.889, "beta": 114.96}, "sites": [["Ti", "2a", 0, 0, 0], ["C", "4i", 0.2736, 0, 0.7251], ["N", "4i", 0.3775, 0, 0.7266], ["N", "8j", 0.2211, 0.157, 0.7208], ["H", "8j", 0.0796, 0.3816, 0.2591], ["H", "8j", 0.1438, 0.1587, 0.7284], ["H", "8j", 0.2363, 0.2235, 0.2577], ["F", "4i", 0.1601, 0, 0.175], ["F", "8j", 0.0126, 0.1808, 0.7887]], "relaxed_in": "r²SCAN+rVV10", "starting_structure": "a calculated one from the Materials Project"}, "values": {"filled_shells": {"Ti 3d": {"electrons_per_atom": 1.7, "centre_eV": -4.69, "lower_mark_eV": -5.6, "upper_mark_eV": -4.2}, "C 2p": {"electrons_per_atom": 1.8, "centre_eV": -6.14, "lower_mark_eV": -8.7, "upper_mark_eV": -4.4}, "N 2p": {"electrons_per_atom": 4.2, "centre_eV": -4.89, "lower_mark_eV": -9.3, "upper_mark_eV": -0.4}, "H 1s": {"electrons_per_atom": 0.5, "centre_eV": -7.36, "lower_mark_eV": -10.1, "upper_mark_eV": -5.9}, "F 2p": {"electrons_per_atom": 5.6, "centre_eV": -3.59, "lower_mark_eV": -5.1, "upper_mark_eV": -2.6}}, "shares_within_0.3_eV_of_the_valence_band_top_percent": {"N 2p": 98, "F 2p": 1, "the rest": 1}, "shares_within_0.3_eV_of_the_conduction_band_bottom_percent": {"Ti 3d": 82, "F 2p": 15, "H 1s": 1, "the rest": 2}, "shares_of_the_highest_filled_state_percent": {"N 2p": 98, "F 2p": 1, "the rest": 1}, "shares_of_the_lowest_empty_state_percent": {"Ti 3d": 82, "F 2p": 14, "H 1s": 1, "the rest": 2}}, "ground_state": {"method": "r²SCAN+rVV10", "program": "our DFT code", "energy_above_hull_meV_per_atom": 2, "magnetic_order": "none"}, "notes_on_the_results": {"notes": ["What a shell has below the lowest energy that is counted, as in the 2s bands of N, O and F, is left out, so its count can be short. That limit may run through a band here, so the marks and centres of H 1s may depend on it.", "The remaining notes are on the crystal's structure and ground state.", "The crystal's relaxation began in space group Cm with 27 atoms in the primitive cell, and ended within 0.03 Å of the higher symmetry of space group C2/m."]}, "run_times": {"this_property": ["Our DFT code, r²SCAN+rVV10 single point with density of states (27 atoms, 5×5×5 k-mesh, 1,100-point k-mesh for the density of states): 44 s on 16 vCPUs (AMD EPYC)."]}}